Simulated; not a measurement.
{"formula": "Sc3CoGa3", "space_group": "C2/m", "property": "Bader charges", "method": {"name": "r²SCAN, with Bader's analysis of the density", "program": "our DFT code", "known_error": "In our tests on over 100 crystals, our DFT code's and VASP's mean charges of an element differed by 0.01 e in the median, and by about 0.3 e at most, in perchlorates, where our DFT code's match a calculation with all the electrons."}, "notes": ["Sites are numbered by element in the order of the structure's list, and are given only where an element's atoms differ by 0.05 e or more.", "A Bader charge is not an oxidation state: in a salt it's usually smaller, and in an alloy it also counts how the atoms share the space.", "Our own script averages the atoms' charges, and gives any maximum of the density on a bond between two like atoms of a non-metal or metalloid to those atoms.", "Electrons between the atoms, as in an electride, count as an atom's unless the density has a maximum there.", "The remaining notes are on the crystal's structure and ground state.", "r²SCAN puts the magnetic metals Cr, Fe and Co too low in energy beside many of their compounds, so one that has been made can seem unstable, most of all where that element is among its competing phases.", "r²SCAN can give a metal moments that are too large, or that the real one lacks, and can choose the wrong order."], "caution": "The crystal's structure or ground state is in some doubt; see the notes after the results.", "values": {"mean_charges_e": {"Sc": 1.53, "Co": -0.86, "Ga": -1.24}, "charges_of_unlike_sites_e": {"Ga1": -0.71, "Ga2": -1.53, "Ga3": -1.48}, "mean_basin_volumes_Å3": {"Sc": 12.3, "Co": 17.9, "Ga": 24.3}}, "structure": {"cell": {"a": 10.08, "b": 4.053, "c": 13.324, "beta": 110.1}, "sites": [["Sc", "4i", 0.0374, 0, 0.3856], ["Sc", "4i", 0.1007, 0, 0.9218], ["Sc", "4i", 0.2412, 0, 0.2318], ["Co", "4i", 0.2586, 0, 0.5937], ["Ga", "4i", 0.3631, 0, 0.4538], ["Ga", "4i", 0.3844, 0, 0.9233], ["Ga", "4i", 0.4646, 0, 0.7623]], "relaxed_in": "r²SCAN", "starting_structure": "a calculated one from the Alexandria database"}, "ground_state": {"method": "r²SCAN", "program": "our DFT code", "energy_above_hull_meV_per_atom": 28, "magnetic_order": "antiferromagnetic"}, "notes_on_the_results": {"notes": ["The remaining notes are on the crystal's structure and ground state.", "In its magnetic order, a distortion shifts atoms by up to 0.02 Å, which is averaged out in the structure that is given."]}, "run_times": {"this_property": ["Our DFT code, r²SCAN single point with Bader charges (28 atoms, 180 k-points, spin-polarised): 2.7 min on 16 vCPUs (AMD EPYC)."]}}